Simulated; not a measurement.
{"formula": "Ti8PdSi2Sb4", "space_group": "I-42m", "property": "orbital make-up of the electronic states", "method": {"name": "r²SCAN, with Löwdin's projections of the states", "program": "our DFT code", "known_error": "In our tests on 61 crystals, our DFT code and VASP agreed within 0.05 eV on a centre and 1 point on a share nine times in ten, but another choice of orbitals often changes a share by 10 to 60% of itself, and typically moves a centre by 0.1 eV, or by 0.3 for an early metal's d and 0.7 for a metal's p."}, "notes": ["Our DFT code projects the states on free atoms' orbitals, made orthogonal by Löwdin's method, and our own script averages over energy, so counts and shares are approximate.", "A shell's centre is the mean energy of the middle 80% of its filled states, over all its element's atoms, and its marks are the means around their 10% and 90% points. Its count includes its share of the bonds, so a formally empty shell has one too.", "Energies are from the Fermi level, and states are counted down to −12 eV, or −17 for Ti 3d, Si 3p, Sb 5s and Sb 5p. A shell may have gaps between its marks, so its centre is a mean and needn't be a level. Weight in a distant band can pull a mark far out, and the centre too.", "Densities of states are of both spins, and are converged to about 5%, except beside narrow peaks and in dips. Those at the Fermi level are averaged over about 0.1 eV, so beside a steep edge they take in its tail.", "The rest of the states lies in shells that aren't named, such as most elements' outer s, or in no orbital, as between the atoms. Most metals' empty p shells aren't projected on, so their neighbours' counts and shares take in part of that weight.", "These states are calculated without spin–orbit coupling, which would split Sb 5p."], "caution": "The crystal's structure or ground state is in some doubt; see the notes after the results.", "structure": {"cell": {"a": 10.317, "c": 4.99}, "sites": [["Ti", "16j", 0.079, 0.294, 0.245], ["Pd", "2a", 0, 0, 0], ["Si", "4c", 0, 0.5, 0], ["Sb", "8i", 0.1521, 0.1521, 0.72]], "relaxed_in": "r²SCAN", "starting_structure": "a calculated one, made by putting other elements into a structure from the Materials Project or the Crystallography Open Database and relaxing it with the learned potential PET-OMat"}, "values": {"filled_shells": {"Ti 3d": {"electrons_per_atom": 3.0, "centre_eV": -1.6, "lower_mark_eV": -4.8, "upper_mark_eV": -0.2}, "Pd 4d": {"electrons_per_atom": 9.4, "centre_eV": -3.42, "lower_mark_eV": -4.9, "upper_mark_eV": -1.7}, "Si 3p": {"electrons_per_atom": 3.1, "centre_eV": -3.71, "lower_mark_eV": null, "upper_mark_eV": -2.0}, "Sb 5s": {"electrons_per_atom": 1.5, "centre_eV": -10.18, "lower_mark_eV": -11.1, "upper_mark_eV": -7.1}, "Sb 5p": {"electrons_per_atom": 3.7, "centre_eV": -3.55, "lower_mark_eV": -5.4, "upper_mark_eV": -1.4}}, "states_at_the_fermi_level_per_eV_per_atom": 0.79, "mean_states_per_eV_per_atom_in_ranges_from_the_fermi_level": {"−1.5 to 0 eV": 0.77, "−0.3 to 0 eV": 0.85, "0 to 0.3 eV": 0.68, "0 to 1.5 eV": 0.72}, "shares_at_the_fermi_level_percent": {"Ti 3d": 84, "Sb 5p": 6, "Pd 4d": 2, "Si 3p": 1, "the rest": 7}, "states_at_the_fermi_level_per_eV_per_atom_of_its_element": {"Ti 3d": 1.24, "Pd 4d": 0.26, "Si 3p": 0.05, "Sb 5s": 0.008, "Sb 5p": 0.17}}, "ground_state": {"method": "r²SCAN", "program": "our DFT code", "energy_above_hull_meV_per_atom": 0, "magnetic_order": "antiferromagnetic", "kind_of_order_is_decided_in_this_method": false}, "notes_on_the_results": {"notes": ["Part of Si 3p lies far down, among the s bands, which pull its lower mark down to −7.4 eV, so that isn't given as a value.", "Within 1.5 eV of the Fermi level the density of states, per eV and atom and averaged over about 0.1 eV, is highest (1.28) at the upper end of that range. Within 1.5 eV of the Fermi level it is lowest (0.41) at +0.55 eV.", "The remaining notes are on the crystal's structure and ground state.", "The magnetic order is undecided, since the lowest states are too close to rank with confidence. DFT often gives a metal weak moments that the real one lacks, so this one's may not be real."]}, "run_times": {"this_property": ["Our DFT code, r²SCAN single point with density of states (30 atoms, 112 k-points, 637-point k-mesh for the density of states, spin-polarised): 4.3 min on 16 vCPUs (AMD EPYC)."]}}